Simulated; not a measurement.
{"formula": "MgPd3Au12", "space_group": "P4/mmm", "property": "orbital make-up of the electronic states", "method": {"name": "r²SCAN, with Löwdin's projections of the states", "program": "our DFT code", "known_error": "In our tests on 61 crystals, our DFT code and VASP agreed within 0.05 eV on a centre and 1 point on a share nine times in ten, but another choice of orbitals often changes a share by 10 to 60% of itself, and typically moves a centre by 0.1 eV, or by 0.3 for an early metal's d and 0.7 for a metal's p."}, "notes": ["Our DFT code projects the states on free atoms' orbitals, made orthogonal by Löwdin's method, and our own script averages over energy, so counts and shares are approximate.", "A shell's centre is the mean energy of the middle 80% of its filled states, over all its element's atoms, and its marks are the means around their 10% and 90% points. Its count includes its share of the bonds, so a formally empty shell has one too.", "Energies are from the Fermi level, and states are counted down to −12 eV. A shell may have gaps between its marks, so its centre is a mean and needn't be a level. Weight in a distant band can pull a mark far out, and the centre too.", "Densities of states are of both spins, and are converged to about 5%, except beside narrow peaks and in dips. Those at the Fermi level are averaged over about 0.1 eV, so beside a steep edge they take in its tail.", "These states are calculated without spin–orbit coupling, which would split Au 5d."], "caution": "Some of these results are doubtful; see the notes after them.", "structure": {"cell": {"a": 4.085, "c": 16.238}, "sites": [["Mg", "1a", 0, 0, 0], ["Pd", "1b", 0, 0, 0.5], ["Pd", "2g", 0, 0, 0.2514], ["Au", "1c", 0.5, 0.5, 0], ["Au", "1d", 0.5, 0.5, 0.5], ["Au", "2h", 0.5, 0.5, 0.2511], ["Au", "4i", 0, 0.5, 0.1259], ["Au", "4i", 0, 0.5, 0.3757]], "relaxed_in": "r²SCAN", "starting_structure": "a calculated one from the Alexandria database"}, "values": {"filled_shells": {"Pd 4d": {"electrons_per_atom": 9.5, "centre_eV": -2.04, "lower_mark_eV": -4.9, "upper_mark_eV": -0.9}, "Au 5d": {"electrons_per_atom": 9.8, "centre_eV": -4.28, "lower_mark_eV": -6.1, "upper_mark_eV": -2.0}}, "states_at_the_fermi_level_per_eV_per_atom": 0.32, "mean_states_per_eV_per_atom_in_ranges_from_the_fermi_level": {"−1.5 to 0 eV": 0.9, "−0.3 to 0 eV": 0.35, "0 to 0.3 eV": 0.27, "0 to 1.5 eV": 0.26}, "shares_at_the_fermi_level_percent": {"Au 5d": 28, "Pd 4d": 14, "the rest": 58}, "states_at_the_fermi_level_per_eV_per_atom_of_its_element": {"Pd 4d": 0.24, "Au 5d": 0.12}}, "ground_state": {"method": "r²SCAN", "program": "our DFT code", "energy_above_hull_meV_per_atom": 16, "magnetic_order": "none"}, "notes_on_the_results": {"notes": ["Within 1.5 eV of the Fermi level the density of states, per eV and atom and averaged over about 0.1 eV, is highest (2.04) at the lower end of that range. Within 1.5 eV of the Fermi level it is lowest (0.23) at the upper end of that range.", "The rest of the states lies in shells that aren't named, such as most elements' outer s, or in no orbital, as between the atoms. At the Fermi level it is so large that the named shells are a poor description. Most metals' empty p shells aren't projected on, so their neighbours' counts and shares take in part of that weight."]}, "run_times": {"this_property": ["Our DFT code, r²SCAN single point with density of states (16 atoms, 243 k-points, 1,024-point k-mesh for the density of states): 46 s on 16 vCPUs (Intel Xeon)."]}}